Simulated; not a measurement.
{"formula": "RbSn2Br5", "space_group": "I4/mcm", "property": "phonon spectrum", "method": {"name": "harmonic phonons by finite displacements in r²SCAN+rVV10", "program": "Our DFT code for the forces and phonopy 4.13 for the interpolation, with our own scripts for the force constants and sums", "known_error": "In our tests of r²SCAN, 11 of 136 crystals with a measured structure had an imaginary mode, and in 7 crystals whose lowest mode was at 20i to 73i cm⁻¹, VASP's lay within 9 cm⁻¹ of it."}, "notes": ["The force constants are from frozen waves at 4 distinct wavevectors, on a superlattice that is at least 16 Å across.", "The LO–TO splitting is from Born charges and ε∞ found by perturbation theory in our DFT code with r²SCAN.", "The optical frequencies at Γ are without the shift of the longitudinal modes.", "The zone's boundary is listed only where a wave doubles the cell.", "The dispersion's lines are in the reciprocal axes of the conventional cell, and run from Γ up to the wave that doubles the primitive cell. A point with * is interpolated, which is least sure for the lowest branches, and can make a real mode imaginary. At ζ = 0 the longitudinal modes have their shift for that direction.", "A negative frequency is an imaginary one.", "Wavevectors q are in the reciprocal axes of the conventional cell.", "The values leave out spin–orbit coupling.", "The remaining notes are on the crystal's structure and ground state.", "The gap of a halide in r²SCAN+rVV10 is typically 25 to 35% too narrow, by our tests."], "caution": "Some of these results are doubtful; see the notes after them.", "structure": {"cell": {"a": 8.355, "c": 14.604}, "sites": [["Rb", "4a", 0, 0, 0.25], ["Sn", "8h", 0.1777, 0.6777, 0], ["Br", "4c", 0, 0, 0], ["Br", "16l", 0.1605, 0.6605, 0.364]], "relaxed_in": "r²SCAN+rVV10", "starting_structure": "a calculated one from the Materials Project"}, "values": {"has_imaginary_modes": true, "most_imaginary_frequency_cm-1": -18, "most_imaginary_at": "q = (1/2, 1/2, 0)", "highest_frequency_cm-1": 188, "optical_frequencies_at_gamma_cm-1": [-13, -13, 40, 41, 41, 44, 44, 45, 46, 52, 54, 54, 58, 58, 71, 73, 73, 75, 76, 77, 77, 77, 77, 77, 81, 84, 84, 84, 84, 87, 88, 98, 98, 105, 113, 121, 121, 132, 143, 143, 149, 152, 152, 165, 179], "highest_longitudinal_frequency_at_gamma_cm-1": 188, "frequencies_at_zone_boundary_cm-1": {"q = (1/2, 1/2, 0)": [-18, -18, 31, 33, 36, 36, 39, 40, 46, 47, 48, 51, 54, 56, 56, 57, 60, 64, 68, 68, 69, 69, 71, 71, 73, 79, 82, 82, 86, 86, 88, 92, 97, 100, 104, 106, 112, 116, 118, 121, 137, 144, 146, 149, 152, 157, 169, 178], "q = (0, 0, 1)": [-15, -15, 26, 26, 36, 43, 44, 45, 46, 46, 51, 51, 53, 54, 54, 59, 59, 63, 64, 65, 65, 66, 73, 74, 77, 77, 80, 82, 88, 88, 89, 89, 90, 93, 99, 99, 108, 113, 121, 121, 129, 137, 137, 147, 154, 154, 181, 188], "q = (1/2, 0, 1/2)": [26, 26, 31, 31, 40, 40, 41, 41, 49, 49, 51, 51, 54, 54, 58, 58, 62, 62, 66, 66, 69, 69, 73, 73, 77, 77, 82, 82, 83, 83, 88, 88, 100, 100, 105, 105, 112, 112, 120, 120, 134, 134, 149, 149, 160, 160, 175, 175]}, "dispersion_cm-1": {"(ζ, 0, 0)": {"ζ = 0": [-13, 0, 0, 0, 40, 41, 41, 44, 44, 45, 47, 52, 54, 55, 58, 58, 65, 71, 73, 73, 75, 76, 77, 77, 77, 77, 81, 84, 84, 84, 84, 87, 88, 97, 98, 105, 112, 113, 121, 127, 132, 143, 143, 149, 152, 165, 175, 179], "ζ = 1/2*": [27, 28, 28, 34, 39, 40, 40, 43, 46, 48, 50, 51, 53, 54, 58, 61, 62, 63, 65, 66, 70, 70, 72, 76, 76, 77, 79, 79, 82, 86, 87, 89, 101, 101, 103, 105, 111, 112, 117, 126, 132, 135, 148, 151, 153, 166, 171, 177], "ζ = 1": [-15, -15, 26, 26, 36, 43, 44, 45, 46, 46, 51, 51, 53, 54, 54, 59, 59, 63, 64, 65, 65, 66, 73, 74, 77, 77, 80, 82, 88, 88, 89, 89, 90, 93, 99, 99, 108, 113, 121, 121, 129, 137, 137, 147, 154, 154, 181, 188]}, "(ζ, ζ, 0)": {"ζ = 0": [-13, 0, 0, 0, 40, 41, 41, 44, 44, 45, 47, 52, 54, 55, 58, 58, 65, 71, 73, 73, 75, 76, 77, 77, 77, 77, 81, 84, 84, 84, 84, 87, 88, 97, 98, 105, 112, 113, 121, 127, 132, 143, 143, 149, 152, 165, 175, 179], "ζ = 1/4*": [3, 19, 20, 32, 35, 36, 37, 39, 45, 47, 49, 51, 52, 53, 58, 60, 66, 66, 68, 70, 70, 72, 73, 75, 78, 79, 80, 81, 85, 85, 86, 86, 95, 102, 104, 104, 108, 119, 119, 126, 131, 143, 150, 150, 151, 158, 173, 178], "ζ = 1/2": [-18, -18, 31, 33, 36, 36, 39, 40, 46, 47, 48, 51, 54, 56, 56, 57, 60, 64, 68, 68, 69, 69, 71, 71, 73, 79, 82, 82, 86, 86, 88, 92, 97, 100, 104, 106, 112, 116, 118, 121, 137, 144, 146, 149, 152, 157, 169, 178]}, "(0, 0, ζ)": {"ζ = 0": [-13, -13, 0, 0, 0, 40, 41, 41, 44, 44, 45, 47, 52, 54, 55, 58, 58, 73, 73, 75, 76, 77, 77, 77, 77, 77, 78, 81, 84, 84, 84, 84, 87, 98, 98, 98, 105, 113, 121, 121, 132, 143, 143, 149, 152, 152, 179, 188], "ζ = 1/2*": [-14, -14, 17, 17, 23, 42, 43, 43, 45, 45, 47, 47, 54, 56, 57, 59, 59, 63, 63, 70, 70, 72, 76, 77, 78, 79, 81, 83, 85, 85, 87, 87, 87, 96, 98, 98, 106, 113, 121, 121, 130, 140, 140, 148, 153, 153, 180, 188], "ζ = 1": [-15, -15, 26, 26, 36, 43, 44, 45, 46, 46, 51, 51, 53, 54, 54, 59, 59, 63, 64, 65, 65, 66, 73, 74, 77, 77, 80, 82, 88, 88, 89, 89, 90, 93, 99, 99, 108, 113, 121, 121, 129, 137, 137, 147, 154, 154, 181, 188]}}, "density_of_states": {"bin_width_cm-1": 10, "percent_of_modes": [0, 1, 3, 7, 9, 11, 11, 11, 12, 3, 7, 4, 3, 4, 4, 3, 1, 4, 0], "percent_imaginary": 0.8}, "mean_frequency_cm-1": null, "zero_point_energy_meV_per_atom": null, "vibrational_entropy_J_per_K_mol_atoms": null, "isochoric_heat_capacity_J_per_K_mol_atoms": null}, "ground_state": {"method": "r²SCAN+rVV10", "program": "our DFT code", "energy_above_hull_meV_per_atom": 0, "magnetic_order": "none"}, "notes_on_the_results": {"notes": ["There are imaginary modes at 3 of the 4 wavevectors that were calculated. The lowest calculated mode is 18i cm⁻¹ at q = (1/2, 1/2, 0). It has 91% of its kinetic energy on Sn, and moves the atoms mostly perpendicular to c. Sn moves furthest. So the crystal would probably distort at 0 K, unless zero-point motion prevents it. Heat can make such a structure stable, which harmonic phonons can't show.", "The sums over the modes don't count as values, since they need every mode to be real. With every imaginary mode, which is 0.8% of all, taken as a real one of the same size, the sums over the zone give a mean frequency of 83 cm⁻¹, a zero-point energy of 15.4 meV per atom, and at 298 K an entropy of 51.5 and a heat capacity of 24.5 J/(K·mol of atoms)."]}, "run_times": {"this_property": ["Our DFT code, r²SCAN+rVV10 single point (16 atoms, 4×4×4 k-mesh): 22 s on 4 vCPUs (AMD EPYC).", "Our DFT code, r²SCAN+rVV10 single point, 35 runs: from 12 s (16 atoms, 4×4×4 k-mesh) to 37 s (32 atoms, 32 k-points) on 16 vCPUs, summing to 16 min.", "Our DFT code, r²SCAN DFPT permittivity and Born charges with their ground state (16 atoms, 32 k-points, further k-points of its own for the field's response): 12 s on 16 vCPUs (AMD EPYC).", "phonopy, phonon spectrum and thermal properties from given force constants (16 atoms): 3 s on 4 vCPUs (AMD EPYC).", "phonopy, phonon density of states from given force constants (16 atoms): 2 s on 4 vCPUs (AMD EPYC).", "phonopy, phonon dispersion from given force constants (16 atoms): 2 s on 4 vCPUs (AMD EPYC).", "Together these used 4.3 vCPU-hours."]}}